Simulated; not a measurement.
{"formula": "LaCuO2", "space_group": "R-3m", "property": "electronic permittivity and Born charges", "method": {"name": "HSE06 perturbation theory, with the ions held, on the structure from r²SCAN", "program": "dft", "known_error": "In our tests of HSE06 on 19 crystals without moments, the electronic permittivity was typically 2% from the measured one, and at worst 35% too low."}, "notes": ["The indices and the reflectance, at normal incidence, hold well below the gap and above the vibrations, and the polarisability is by Clausius and Mossotti's relation. A single permittivity is a mean over directions, and the single index and the reflectance follow from the mean electronic permittivity. The principal indices are listed lowest first, and the birefringence is their spread.", "Tensors have x along a and y in the plane of a and b, and a Born tensor is that of the atom at its site's listed position, with a row for each direction of the field.", "The structure's stability wasn't tested in HSE06.", "The remaining notes are on the crystal's structure and ground state.", "r²SCAN binds monovalent Cu in oxides too weakly against divalent Cu and the metal, by about 0.1 eV for each Cu atom in our test against measurement. So it makes Cu₂O unstable against CuO and Cu, though the real one is stable.", "r²SCAN puts Cu's and Ag's filled d levels too high, so such a compound's gap is typically 0.8 to 1.5 eV too narrow, and can close."], "structure": {"cell": {"a": 3.852, "c": 16.89}, "sites": [["La", "3a", 0, 0, 0], ["Cu", "3b", 0, 0, 0.5], ["O", "6c", 0, 0, 0.3937]], "relaxed_in": "r²SCAN", "starting_structure": "a measured one from the Crystallography Open Database"}, "values": {"electronic_permittivity": 4.01, "refractive_index": 2.0, "principal_refractive_indices": [1.916, 2.044, 2.044], "birefringence": 0.129, "reflectance_below_the_gap": 0.111, "electronic_polarisability_Å3_per_formula_unit": 8.65, "electronic_permittivity_tensor": [[4.18, 0, 0], [0, 4.18, 0], [0, 0, 3.67]], "born_charges_e": [{"site": "La", "mean": 4.08, "tensor": [[4.55, 0, 0], [0, 4.55, 0], [0, 0, 3.15]]}, {"site": "Cu", "mean": 0.29, "tensor": [[-0.24, 0, 0], [0, -0.24, 0], [0, 0, 1.35]]}, {"site": "O", "mean": -2.19, "tensor": [[-2.15, 0, 0], [0, -2.15, 0], [0, 0, -2.25]]}]}, "ground_state": {"method": "r²SCAN", "program": "dft", "energy_above_hull_meV_per_atom": 19, "magnetic_order": "none"}, "run_times": {"this_property": ["HSE06 single point (4 atoms, 108 k-points): 15 s on 16 vCPUs (Intel Xeon).", "HSE06 DFPT permittivity and Born charges with their ground state (4 atoms, 108 k-points, 144-point k-mesh for the field's response in a reduced basis, 3×3×3 k-mesh for the exact exchange in that response): 3.1 min on 16 vCPUs (Intel Xeon).", "Together these used 54 vCPU-minutes."]}}